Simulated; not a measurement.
{"conductor": "Rh (fcc)", "space_group": "Fm-3m (225)", "shape": "a free-standing (100) film", "atoms_in_the_bare_cut's_repeat": "Rh4", "cover_on_the_upper_face": "H", "nominal_thickness_nm_at_r²SCAN's_lattice": 0.76, "series": ["The (100) films of Rh (fcc), with H on the upper face", "Covers on the 0.76 nm (100) film of Rh (fcc)"], "about": "The ballistic conductance counts the channels that are open along the current, with the atoms at rest. It's the most that this perfect periodic structure could pass, with ideal contacts, and isn't a resistivity: a real line conducts far less once it's longer than a mean free path, and roughness can scatter its surface's states most.", "method": "Plane-wave PAW DFT in VASP, in r²SCAN, PBEsol and RPBE, at 450 eV, with the datasets H and Rh_pv, about 13 Å of vacuum and no dipole correction. The structure is r²SCAN's, and in PBEsol and RPBE it's scaled evenly to that method's own bulk volume, without being relaxed again. The self-consistent run, which gives the work function, has a Gaussian smearing of 0.06 eV, and k-points that span 60 Å or more. In its fixed potential we took the bands and their slopes at 156 k-points in r²SCAN. Our own script then continued each level linearly across its cell of that mesh, found the chemical potential at 300 K, and averaged the number of open channels over the electrons' energies. The bulk's values are calculated likewise, along the same direction. The nominal thickness is that of a layer that holds the conductor's atoms at the bulk's mean volume for an atom. The adsorption energy is over the bare film and half of a molecule of H2, at 0 K and with no zero-point energy, so a negative one binds. 1 fΩ m² is 10⁻¹⁵ Ω m², and one quantum is 77.5 µS.", "structure_found_by": "It's a flat cut through the crystal. It keeps r²SCAN's bulk lattice along its plane, in the shortest repeat. PBEsol relaxed all its atoms, both as cut and from a shaken start with no symmetry. The shaken one ended no lower, to within 4 meV, so r²SCAN then relaxed the other. Longer repeats and other packings weren't searched, so it needn't be the lowest form, and a real film might reconstruct or break up. One H atom in each 2 of those repeats was then set on the upper face at 6 places in turn, and the whole film was shaken and relaxed in PBEsol. Those ended up to 0.41 eV apart, and r²SCAN relaxed the lowest, in any symmetry that it nearly had and that cost it no energy. It did the same for the next that was over 0.02 eV higher, and this is the lower of the two. Other coverages, other orders and starts beneath the face weren't tried. The cover has one atom in every 2 repeats of the bare film, or 6.9 per nm². It's perfectly ordered, so it changes the bands but scatters nothing. Its atoms lie 3.8 Å apart, in rows that are 3.8 Å apart and run at 45° to [011] and 0° to [001]. r²SCAN's relaxation has 0.1 eV of smearing, and k-points that span 40 Å or more. With those it also tried a start with parallel moments and one with mixed signs. The cell is 0.035 eV lower with moments, so it was relaxed again with them, and the other methods start from those. Each method's final run also started from larger moments, whose state is taken, with no further relaxation, if it's over 3 meV lower. Another magnetic order may be lower still. The bare film, with which it's compared, is magnetic.", "tests": "Our sums gave free electrons' exact conductance within 1% in one, two and three dimensions, but they can miscount at a node or a small gap, usually upwards, unless the mesh there is very fine. Several metals' bulk conductances are within about 1% of those that a second code, our DFT code, gave by another method, and CoSi's and CuAl2's within 3%. A finer mesh moved most tested bulks' by at most about 1%. In seven films, of Cu, Ru, Mo, NiAl, MoP, CoSi and NbAs, a cutoff of 600 eV, 5 Å more vacuum, denser k-points or a finer mesh for the bands moved r²SCAN's conductance by at most 1.1%, its excess energy by 0.4% and its work function by 0.03 eV (0.7%). ", "lab_check": "The conductance hasn't been checked against measurements. The work functions missed our check, on 24 clean faces of ten elements, in films of 1.5 nm or more, against Derry, Kern and Worth's recommended values (as arXiv:1902.07811 quotes them). On average r²SCAN's were 0.28 eV (5.9%) off, PBEsol's 0.20 eV (4.2%) and RPBE's 0.41 eV (8.7%), mostly too low, where our mark was 5%. Their changes between faces were 38 to 43% off, against a mark of 35%, though about 89% had the right sign.", "doubts": ["Some of these results are doubtful; see the notes after them."], "results": {"r²SCAN": {"ballistic_conductance_along": {"[011]": {"in_quanta_of_2e2_over_h_per_nm_of_width": 14.4, "per_area_of_the_cross_section_per_fOhm_m2": 1.47, "the_bulk's_per_fOhm_m2": 2.31, "over_the_bulk's": 0.635, "over_the_bare_film's": 0.847, "quanta_with_the_chemical_potential_shifted_by_eV": {"-0.2": 15.2, "-0.1": 14.3, "+0.1": 13.9, "+0.2": 14.2}, "percent_in_the_up_spin": 37, "conductivity_over_the_bulk's_if_all_states_had_one_lifetime": 0.399}, "[001]": {"in_quanta_of_2e2_over_h_per_nm_of_width": 15.5, "per_area_of_the_cross_section_per_fOhm_m2": 1.58, "the_bulk's_per_fOhm_m2": 2.38, "over_the_bulk's": 0.662, "over_the_bare_film's": 0.889, "quanta_with_the_chemical_potential_shifted_by_eV": {"-0.2": 16.7, "-0.1": 15.6, "+0.1": 14.8, "+0.2": 15.3}, "percent_in_the_up_spin": 38, "conductivity_over_the_bulk's_if_all_states_had_one_lifetime": 0.395}}, "density_of_states_at_the_chemical_potential_per_eV_and_atom_of_the_conductor": 1.52, "the_bulk's_density_of_states": 1.23, "mean_of_the_two_faces'_work_functions_eV": 5.23, "adsorption_energy_eV_per_atom": -0.6, "moments_in_the_atoms'_spheres_muB": {"least": 0.0, "most": 0.6, "sum": 2.38}}, "PBEsol": {"lengths_scaled_by": 0.9935, "ballistic_conductance_along": {"[011]": {"in_quanta_of_2e2_over_h_per_nm_of_width": 18.3, "per_area_of_the_cross_section_per_fOhm_m2": 1.88, "the_bulk's_per_fOhm_m2": 2.33, "over_the_bulk's": 0.808, "over_the_bare_film's": 0.771, "quanta_with_the_chemical_potential_shifted_by_eV": {"-0.2": 16.8, "-0.1": 19.1, "+0.1": 13.9, "+0.2": 11.7}, "conductivity_over_the_bulk's_if_all_states_had_one_lifetime": 0.485}, "[001]": {"in_quanta_of_2e2_over_h_per_nm_of_width": 19.5, "per_area_of_the_cross_section_per_fOhm_m2": 2.0, "the_bulk's_per_fOhm_m2": 2.39, "over_the_bulk's": 0.834, "over_the_bare_film's": 0.788, "quanta_with_the_chemical_potential_shifted_by_eV": {"-0.2": 18.7, "-0.1": 20.3, "+0.1": 15.6, "+0.2": 13.2}, "conductivity_over_the_bulk's_if_all_states_had_one_lifetime": 0.484}}, "density_of_states_at_the_chemical_potential_per_eV_and_atom_of_the_conductor": 2.02, "the_bulk's_density_of_states": 1.24, "mean_of_the_two_faces'_work_functions_eV": 5.38, "adsorption_energy_eV_per_atom": -0.75, "moments_in_the_atoms'_spheres_muB": "none"}, "RPBE": {"lengths_scaled_by": 1.0128, "ballistic_conductance_along": {"[011]": {"in_quanta_of_2e2_over_h_per_nm_of_width": 17.9, "per_area_of_the_cross_section_per_fOhm_m2": 1.8, "the_bulk's_per_fOhm_m2": 2.26, "over_the_bulk's": 0.795, "over_the_bare_film's": 0.894, "quanta_with_the_chemical_potential_shifted_by_eV": {"-0.2": 15.8, "-0.1": 18.7, "+0.1": 13.2, "+0.2": 11.3}, "conductivity_over_the_bulk's_if_all_states_had_one_lifetime": 0.472}, "[001]": {"in_quanta_of_2e2_over_h_per_nm_of_width": 19.0, "per_area_of_the_cross_section_per_fOhm_m2": 1.91, "the_bulk's_per_fOhm_m2": 2.33, "over_the_bulk's": 0.821, "over_the_bare_film's": 0.919, "quanta_with_the_chemical_potential_shifted_by_eV": {"-0.2": 17.6, "-0.1": 19.8, "+0.1": 14.9, "+0.2": 12.6}, "conductivity_over_the_bulk's_if_all_states_had_one_lifetime": 0.473}}, "density_of_states_at_the_chemical_potential_per_eV_and_atom_of_the_conductor": 2.27, "the_bulk's_density_of_states": 1.38, "mean_of_the_two_faces'_work_functions_eV": 5.1, "adsorption_energy_eV_per_atom": -0.41, "moments_in_the_atoms'_spheres_muB": "none"}}, "agreement_on_the_conductance_per_area": {"[011]": {"range_across_methods_as_percent_of_their_mean": 24, "it_is": "below the bulk's in every method"}, "[001]": {"range_across_methods_as_percent_of_their_mean": 23, "it_is": "below the bulk's in every method"}}, "inside_the_film": {"about": "In r²SCAN. The shares of the conductance along [011] weigh each state by its projections on the atoms' spheres, which favour d orbitals.", "layers": 4, "spacings_of_the_top_layers_in_the_bulk_and_here_A": [[1.902, 1.849], [1.902, 1.922], [1.902, 1.832]], "the_cover": {"atoms_per_nm2": 6.9, "height_over_the_conductor's_highest_atom_A": 1.12, "bonds_within_1.25_times_its_shortest_A": {"Rh": [1.75, 1.75]}, "percent_of_the_conductance": 0.1}, "percent_of_the_conductance_by_layer_from_the_top": [["Rh2", 25.8], ["Rh2", 22.1], ["Rh2", 24.1], ["Rh2", 27.9]]}, "structure_in_r²SCAN": {"repeat_A": [[2.6902, 2.6902, 0.0], [-2.6902, 2.6902, 0.0]], "currents'_directions": {"[011]": [1.0, 0.0, 0.0], "[001]": [0.707, 0.707, 0.0]}, "atoms_A": [["Rh", 1.387, 1.327, 7.542], ["Rh", 0.042, -0.027, 9.375], ["Rh", 1.376, 1.327, 11.297], ["Rh", 0.042, -0.014, 13.146], ["Rh", 1.388, 4.017, 7.542], ["Rh", 0.042, 2.68, 9.375], ["Rh", 1.399, 4.017, 11.297], ["Rh", 0.042, 2.667, 13.146], ["H", 0.042, 1.327, 14.265]], "their_moments_muB": [0.59, 0.24, 0.12, 0.32, 0.59, 0.24, 0.12, 0.32, 0.0]}, "notes_on_the_results": {"doubts": ["It has moments in r²SCAN, unlike the bulk in these runs. r²SCAN tends to overestimate a metal's moments, so they may be too large or spurious.", "The methods differ by over half on the largest moment, which is part of their spread."]}, "run_times": ["r²SCAN relaxation of a bulk crystal, in VASP, 2 runs (1 atoms): 15 to 30 s each on 16 vCPUs (AMD EPYC).", "r²SCAN bands of a bulk crystal, in VASP (1 atoms): 231 s on 16 vCPUs (Intel Xeon).", "PBEsol relaxation of a bulk crystal, in VASP, 2 runs (1 atoms): 5 to 12 s each on 16 vCPUs (AMD EPYC).", "PBEsol bands of a bulk crystal, in VASP (1 atoms): 99 s on 16 vCPUs (AMD EPYC).", "RPBE relaxation of a bulk crystal, in VASP, 2 runs (1 atoms): 14 to 16 s each on 16 vCPUs (AMD EPYC).", "RPBE bands of a bulk crystal, in VASP (1 atoms): 103 s on 16 vCPUs (AMD EPYC).", "PBEsol relaxation of a film, in VASP, 10 runs (4 to 9 atoms): 51 to 883 s each on 16 vCPUs (AMD EPYC).", "r²SCAN relaxation of a film, in VASP, 6 runs (4 to 9 atoms): 136 to 1,387 s each on 16 vCPUs (AMD EPYC, Intel Xeon).", "r²SCAN single point of a film, in VASP, 10 runs (4 to 9 atoms): 128 to 1,196 s each on 16 vCPUs (AMD EPYC, Intel Xeon).", "r²SCAN bands of a film, in VASP, 2 runs (4 to 9 atoms): 646 to 3,749 s each on 16 vCPUs (AMD EPYC).", "r²SCAN single point of a bulk crystal, in VASP (1 atoms): 55 s on 16 vCPUs (AMD EPYC).", "PBEsol bands of a film, in VASP, 2 runs (4 to 9 atoms): 196 to 827 s each on 16 vCPUs (Intel Xeon).", "PBEsol single point of a film, in VASP, 4 runs (4 to 9 atoms): 67 to 340 s each on 16 vCPUs (AMD EPYC, Intel Xeon).", "PBEsol single point of a bulk crystal, in VASP (1 atoms): 31 s on 16 vCPUs (AMD EPYC).", "RPBE bands of a film, in VASP, 2 runs (4 to 9 atoms): 198 to 1,435 s each on 16 vCPUs (AMD EPYC).", "RPBE single point of a film, in VASP, 4 runs (4 to 9 atoms): 91 to 537 s each on 16 vCPUs (AMD EPYC, Intel Xeon).", "RPBE single point of a bulk crystal, in VASP (1 atoms): 21 s on 16 vCPUs (AMD EPYC).", "r²SCAN relaxation of a molecule, in VASP, 2 runs (2 atoms): 26 to 31 s each on 16 vCPUs (AMD EPYC).", "r²SCAN single point of a molecule, in VASP (2 atoms): 12 s on 16 vCPUs (AMD EPYC).", "PBEsol relaxation of a molecule, in VASP, 2 runs (2 atoms): 6 to 11 s each on 16 vCPUs (AMD EPYC, Intel Xeon).", "PBEsol single point of a molecule, in VASP (2 atoms): 7 s on 16 vCPUs (AMD EPYC).", "RPBE relaxation of a molecule, in VASP, 2 runs (2 atoms): 6 to 25 s each on 16 vCPUs (AMD EPYC).", "RPBE single point of a molecule, in VASP (2 atoms): 8 s on 16 vCPUs (AMD EPYC)."]}